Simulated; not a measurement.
{"formula": "La2RuAgGa", "space_group": "P2_1/m", "property": "relaxed structure and formation energy", "method": {"name": "r²SCAN", "program": "dft", "known_error": "On alloys and other crystals with few anions or none in our tests, it missed measured formation enthalpies by 0.05 eV per atom and volumes by 1.5% on average. Its competing phases and elements may have used any of our builds. Put on one zero, their energies agreed within 0.13 meV per atom in nine of ten, but about one magnetic run in fifty ended in another state."}, "notes": ["A learned potential took the relaxation's first steps, and DFT finished it. No distortion of lower symmetry was looked for, except any that an order of spins or orbitals brings, so the crystal may be unstable against one.", "The hull is built from a list of measured and predicted phases of these elements, in the same method. Most of those were relaxed by a learned potential and then loosely by DFT, which in a few left the potential's cell as it was.", "In our tests the cohesive energies of 22 transition metals missed by 0.4 eV per atom on average, and a compound carries its elements' errors in proportion.", "The states at the Fermi level are averaged over about 0.1 eV.", "A label such as La1 counts that element's sites, in the structure's order.", "The formation energy is relative to double hcp La, hcp Ru, fcc Ag and α-Ga.", "Our list of phases has no other structure of this formula, so none was compared."], "structure": {"cell": {"a": 7.638, "b": 4.283, "c": 7.942, "beta": 108.31}, "sites": [["La", "2e", 0.1369, 0.25, 0.3546], ["La", "2e", 0.2679, 0.25, 0.9546], ["Ru", "2e", 0.8643, 0.25, 0.8927], ["Ag", "2e", 0.6618, 0.25, 0.3399], ["Ga", "2e", 0.5483, 0.25, 0.6772]], "relaxed_in": "r²SCAN", "before_relaxation": {"source": "a calculated one from the Alexandria database", "space_group": "P2_1/m", "cell": {"a": 7.685, "b": 4.298, "c": 7.949, "beta": 108.58}, "sites": [["La", "2e", 0.1313, 0.25, 0.3531], ["La", "2e", 0.2713, 0.25, 0.9569], ["Ru", "2e", 0.8665, 0.25, 0.893], ["Ag", "2e", 0.6662, 0.25, 0.3386], ["Ga", "2e", 0.5491, 0.25, 0.6716]]}}, "values": {"formation_energy_eV_per_atom": -0.401, "energy_above_hull_meV_per_atom": 93, "cohesive_energy_eV_per_atom": 4.37, "band_gap_eV": 0.0, "states_at_fermi_level_per_eV_per_atom": 0.6, "unenhanced_sommerfeld_coefficient_mJ_per_K2_per_mol_of_atoms": 1.41, "density_g_per_cm3": 7.49, "volume_Å3_per_atom": 24.66, "magnetic_order": "none", "dimensions_of_bonding": 3, "is_polar": false, "nearest_neighbours_Å": {"Ru–Ga": 2.48, "Ag–Ga": 2.65, "La–Ru": 2.8}, "neighbours": {"La1": "3 Ru (2 at 2.90 and 1 at 3.60 Å), 3 Ag (2 at 3.24 and 1 at 3.59 Å), 3 Ga (2 at 3.29 and 1 at 3.37 Å) and 3 La (1 at 3.62 and 2 at 3.93 Å)", "La2": "3 Ru (2 at 2.80 and 1 at 2.97 Å), 3 Ag (2 at 3.34 and 1 at 3.55 Å), 3 Ga (1 at 3.52 and 2 at 3.54 Å) and 5 La (1 at 3.62, 2 at 3.93 and 2 at 4.01 Å)", "Ru": "1 Ga at 2.48 Å, 6 La (5 at 2.80 to 2.97 and 1 at 3.60 Å) and 2 Ru at 3.09 Å", "Ag": "3 Ga (2 at 2.65 and 1 at 3.06 Å, the nearest two 108° apart) and 6 La at 3.24 to 3.59 Å", "Ga": "1 Ru at 2.48 Å, 3 Ag (2 at 2.65 and 1 at 3.06 Å), 6 La at 3.29 to 3.54 Å and 2 Ga at 3.43 Å"}, "lowest_mixture_of_other_formulas": [{"formula": "La5Ru3Ga2", "space_group": "I2_13", "share_of_atoms": 0.4, "formation_energy_eV_per_atom": -0.526, "structure_is_by_analogy": true}, {"formula": "LaAg2", "space_group": "Imma", "share_of_atoms": 0.24, "formation_energy_eV_per_atom": -0.3, "structure_is_from": "the Materials Project"}, {"formula": "LaRuGa", "space_group": "P4/nmm", "share_of_atoms": 0.24, "formation_energy_eV_per_atom": -0.601, "structure_is_by_analogy": true}, {"formula": "LaAgGa", "space_group": "Imm2", "share_of_atoms": 0.12, "formation_energy_eV_per_atom": -0.565, "structure_is_by_analogy": true}], "energy_above_that_mixture_meV_per_atom": 93}, "notes_on_the_results": {"notes": ["No lower state came from starting with parallel spins."]}, "run_times": {"relaxation_and_ground_state": ["The learned potential PET-MAD, first guess at the structure, which DFT may not use (10 atoms): 30 s on 4 vCPUs (AMD EPYC).", "r²SCAN single point, 2 runs (10 atoms): 12 s (140 k-points, light settings) and 17 s (36 k-points, spin-polarised) on 4 vCPUs (Intel Xeon).", "r²SCAN single point, 3 runs (10 atoms): from 11 s (384 k-points) to 18 s (140 k-points, spin-polarised, light settings) on 16 vCPUs, summing to 40 s.", "r²SCAN relaxation (10 atoms, 144 k-points, 6 steps): 17 s on 16 vCPUs (AMD EPYC).", "r²SCAN single point with band energies (10 atoms, 200 k-points, bands at 272 k-points): 17 s on 16 vCPUs (AMD EPYC).", "Together these used 24 vCPU-minutes."]}}